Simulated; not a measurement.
{"formula": "Hf2MnZn", "space_group": "P4/mmm", "property": "optical response and colour of a metal", "method": {"name": "r²SCAN", "program": "dft", "known_error": "In our tests on 21 metals, its reflectance near 633 nm missed the measured one by 4 percentage points in the median, but by 19 to 28 in copper, TiN and AuAl₂, and in an earlier test by 38 in VN."}, "notes": ["The spectrum is that of independent particles, without local fields or spin–orbit coupling. The free electrons' damping isn't calculated, but taken as 0.1 eV. The transitions between bands are smeared by 0.1 eV, and their lifetimes, which would smooth peaks and dips, are left out.", "A reflectance is a flat surface's at normal incidence, and the colour is that of its mirror reflection in daylight. They and ε are means over polarisations. The film is free-standing and has that mean ε, and the sunlight is AM1.5G. The sphere is far smaller than the wavelength, and a value for a range is a mean over photon energy. The dip is the lowest clear local minimum from 390 to 750 nm, and its place is only rough.", "The lowest plasmon is taken as the first energy at which ε₁ rises through zero with an ε₂ under 2, or under 5 if that zero is sharp. The strongest peak of energy loss can lie far higher. Over 8 eV ε₁ often grazes zero, so the plasmon can be many eV wide, and another zero could have counted. Its energy hasn't been tested against measurement."], "caution": "The crystal's structure or ground state is in some doubt; see the notes after the results.", "structure": {"cell": {"a": 3.211, "c": 6.497}, "sites": [["Hf", "2g", 0, 0, 0.2318], ["Mn", "1c", 0.5, 0.5, 0], ["Zn", "1d", 0.5, 0.5, 0.5]], "relaxed_in": "r²SCAN", "starting_structure": "a calculated one from the Open Quantum Materials Database"}, "values": {"unscreened_plasma_energy_of_free_electrons_eV": 3.66, "least_unscreened_plasma_energy_over_polarisations_eV": 3.3, "polarisation_of_plasmon_and_onset": "across c", "lowest_plasmon_eV": 15.77, "interband_onset_eV": null, "reflectance_percent": {"450 nm": 51, "550 nm": 51, "633 nm": 51, "650 nm": 52}, "permittivity_at_633_nm": {"ε1": 12, "ε2": 23}, "dip_in_reflectance": {"wavelength_nm": 500, "reflectance_percent": 47}, "interband_ε2": {"0.5 eV": 50, "0.75 eV": 16, "1 eV": 12, "1.25 eV": 11, "1.5 eV": 15, "2 eV": 23, "3 eV": 21, "5 eV": 11}, "colour_CIELAB": {"L*": 76, "a*": 2, "b*": 1, "C*": 2}, "sunlight_absorbed_by_an_opaque_piece_percent": 50, "daylight_through_a_10_nm_film_percent": 21, "width_of_hyperbolic_range_eV": 0.0, "absorption_of_a_small_sphere_in_water_um2_per_um3": {"400 to 700 nm": 9.6, "700 to 1350 nm": 4.7}, "mean_interband_ε2_from_800_to_2500_nm": 16}, "ground_state": {"method": "r²SCAN", "program": "dft", "energy_above_hull_meV_per_atom": 50, "magnetic_order": "none"}, "notes_on_the_results": {"notes": ["The free electrons' plasma energy is 3.66 eV (3.8 across c and 3.3 along c). The plasmon is given for light polarised across c, where the crystal conducts best. That polarisation's ε₁ first rises through zero at 0.91 eV, but with an ε₂ of 15 that is too damped to count as a plasmon. The lowest zero that is sharp, or has little loss, is the plasmon at 15.77 eV.", "Up to 8 eV, the mean ε₂ of the transitions between bands has a local peak of 23 at 2.0 eV. For light polarised across c, the ε₂ of the transitions between bands is already over 1 at 0.3 eV, the lowest energy that is looked at, so no onset is given. A clear window, in which it stays under 1 just above the plasmon, is looked for only where the plasmon lies under 5 eV.", "At 633 nm, depending on the polarisation, it reflects 53% across c and 49% along c, a contrast of 4 points.", "Between 0.5 and 5 eV, a small sphere of it in water absorbs with its most prominent peak at 0.96 eV, where its cross-section for each volume is 7.0 μm² per μm³ and ε is −1.5 + 10i for the polarisation that absorbs most. By 5 eV that cross-section has risen further, to 49. The sphere's plasmon needs ε₁ near −3.5 and a small ε₂.", "From 3.49 eV to 3.75 eV, ε₁ is negative for one polarisation and positive for another, and that is the widest of several such stretches. But to count as hyperbolic it has to be larger in size than ε₂ in both, and no such range is 0.05 eV wide. Within that stretch it comes nearest at 3.64 eV, where ε is 1.7 + 18i across c and −6.8 + 24i along c.", "The remaining notes are on the crystal's structure and ground state.", "Learned potentials relaxed some other structures of this formula and put them higher, and DFT didn't calculate them, so one may still be lower."]}, "run_times": {"this_property": ["r²SCAN single point with independent-particle optics (4 atoms, 968 k-points, 484-point k-mesh for the optics, 76 bands, k·p interpolation between the k-points): 33 s on 4 vCPUs (AMD EPYC)."]}}